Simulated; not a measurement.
{"formula": "InAsSe3", "space_group": "Cmc2_1", "property": "point defect", "of": {"defect": "Se on In's site"}, "method": {"name": "r²SCAN+rVV10 supercell at one k-point, searched from several starting structures in PBEsol, corrected for its size, and set against HSE06's band edges", "program": "VASP 6.6.1, with our DFT code for the band edges and the permittivity, and pydefect 0.10.1 for the correction"}, "notes": ["Charges from +3 to −1 were calculated, in a supercell of 50 atoms whose images lie 10.1 Å apart. There, at one mean-value k-point, away from Γ, VASP relaxed 18 defect structures with PBEsol, and then, with r²SCAN+rVV10, the best at each charge that the defect held. A relaxation stops, often at its first step in the second functional, once it is predicted to gain under 4 meV more in the first or 8 meV in the second, and that gain is counted. One that runs out of steps may have up to 50 meV left. The size correction (after Kumagai and Oba) uses a static permittivity of 11 to 65 by axis.", "Only the nearest neighbours are listed, so longer bonds may be left out."], "caution": "The crystal's structure or ground state is in some doubt; see the notes after the results.", "structure": {"cell": {"a": 3.855, "b": 19.414, "c": 6.598}, "sites": [["In", "4a", 0, 0.162, 0], ["As", "4a", 0, 0.3522, 0.0001], ["Se", "4a", 0, 0.0791, 0.3424], ["Se", "4a", 0, 0.2502, 0.6535], ["Se", "4a", 0, 0.4164, 0.3236]], "relaxed_in": "r²SCAN+rVV10", "starting_structure": "a calculated one from the Alexandria database"}, "values": {"host_band_gap_eV": 1.22, "stable_charges": [1, -1], "further_charges_may_be_stable": true, "transition_levels": [{"charges": "+1/-1", "above_valence_band_eV": 0.67, "below_conduction_band_eV": 0.55}], "formation_energy_with_fermi_level_at_valence_band_top_eV": {"+1": 0.5, "0": 1.17, "-1": 1.83}, "formation_energy_with_fermi_level_in_mid_gap_eV": 1.11, "growth_for_these_energies": {"favours_the_defect": "most", "chemical_potentials_from_elements_at_0_K_eV": {"Se": 0.0, "In": -1.69}, "in_equilibrium_with": ["elemental Se", "solid In₂Se₃ (structure by analogy)"]}, "opposite_growth": {"chemical_potentials_from_elements_at_0_K_eV": {"Se": -0.23, "In": -1.34}, "in_equilibrium_with": ["elemental As", "solid As₂Se₃ from the Materials Project", "solid In₂Se₃ (structure by analogy)"], "adds_to_formation_energy_eV": 0.57}, "capture_of_a_carrier": {"charge_before": -1, "captures": "hole", "zero_phonon_line_eV": 0.66, "relaxation_energy_eV": 0.23, "mean_phonon_energy_meV": 14, "huang_rhys_factor": 16.9, "classical_barrier_to_nonradiative_capture_eV": 0.2, "emission_peak_if_radiative_eV": 0.43, "emission_width_at_300_K_eV": 0.26}}, "ground_state": {"method": "r²SCAN+rVV10", "program": "our DFT code", "energy_above_hull_meV_per_atom": 4, "magnetic_order": "none"}, "notes_on_the_results": {"notes": ["Aligned by the mean electrostatic potential, HSE06's valence-band top lies 0.13 eV below r²SCAN+rVV10's, and its conduction-band bottom 0.14 eV above r²SCAN+rVV10's, whose gap is 0.95 eV with the supercell's settings. Unless it is said below, a deep level stays put while those edges move, so its depth changes by that edge's shift.", "The level (+1/−1) takes more than one electron at once, but there the charge 0 lies 0.01 eV higher, so near that a negative U isn't shown.", "At a charge of +1, it has 6 Se at 2.63 to 2.84 Å, where In had 6 Se at 2.72 to 2.86 Å. At a charge of −1, it has 3 Se at 2.42 to 2.94 Å, where In had 6 Se at 2.72 to 2.86 Å (of which 3 Se are now 3.01 to 3.46 Å away), and lies 0.4 Å off the site, and one Se atom has moved 0.7 Å away from the defect's site.", "These energies put the crystal 4 meV per atom above its competing phases of other formulas, which is within the functional's error, so it is taken as level with them, which narrows the chemical potentials' range or fixes them.", "At a charge of −1 the defect can capture a hole from the valence-band top, which frees 0.66 eV. The atoms then move, by 4.6 amu^½ Å in mass-weighted distance, and give 0.23 eV to phonons, so the emission peaks at 0.43 eV. Of that relaxation, 0.07 eV is the correction for the cell's size, mostly for the ions' polarisation beyond it. The motion and its forces are only those within the cell. By the forces that set off that motion, the phonons' mean energy is 14 meV, and so the Huang–Rhys factor is 17. That makes the band 0.13 eV wide at half its height in the cold, and 0.26 eV at 300 K. The two states' parabolas cross 0.20 eV up, which is the classical barrier to capture without light. Any error in HSE06's gap passes into these energies. This capture is at the level (0/−1), 0.66 eV above the valence-band top and 0.56 eV below the conduction-band bottom. That isn't among the levels above, since the state at a charge of 0 misses being stable by 0.01 eV where it comes nearest. In that state, with one unpaired electron and 60% of the atoms' spin on two Se, it has 4 Se at 2.46 to 2.95 Å, where In had 6 Se at 2.72 to 2.86 Å (of which 2 Se are now 3.06 to 3.18 Å away), and lies 0.3 Å off the site. Stiff modes rule the phonons' mean energy, so the Huang–Rhys factor is a lower bound. In our tests in GaN, this method's emission peaks were 0.15 to 0.9 eV too low.", "The remaining notes are on the crystal's structure and ground state.", "The crystal's relaxation moved far from the starting structure.", "At its size, the gap in r²SCAN+rVV10 is typically 20 to 40% too narrow, by our tests, and can be under half the real one."], "on_the_method": {"known_error": "This sort of defect wasn't checked systematically, but donors' levels deeper than 0.1 eV were 0.4 eV from measured ones on average, and anion vacancies' 0.6 eV; formation energies were 0.5 eV off for Schottky and Frenkel pairs, nearly all in halides, and a like calculation of neutral oxygen vacancies was 0.8 eV off."}}, "run_times": {"this_property": ["Our DFT code, r²SCAN single point, 2 runs (10 atoms): 11 s (36 k-points) and 25 s (144 k-points) on 4 vCPUs (AMD EPYC).", "Our DFT code, r²SCAN single point with band energies, 3 runs (10 atoms, 36 k-points): from 12 s (bands at 35 k-points) to 18 s (bands at 66 k-points) on 4 vCPUs (AMD EPYC), summing to 42 s.", "Our DFT code, HSE06 single point with band energies (10 atoms, 80 k-points, bands at 6 k-points): 5.1 min on 16 vCPUs (Intel Xeon).", "Our DFT code, r²SCAN single point with band energies (10 atoms, 135 k-points, bands at 4 k-points): 14 s on 4 vCPUs (Intel Xeon).", "Our DFT code, r²SCAN DFPT Γ-point phonons, permittivity and Born charges with their ground state (10 atoms, 135 k-points, 600-point k-mesh for the density and further k-points of its own for the field's response): 2.2 min on 16 vCPUs (Intel Xeon).", "pydefect, finite-size charge corrections, 18 runs: 2 to 3 s each on 4 vCPUs (AMD EPYC), summing to 42 s.", "Its runs, timed or not, include those on the perfect crystal, and any on an element, but not those behind its hull of competing phases."]}}